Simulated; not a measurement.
{"formula": "HfCo2Au", "space_group": "P4/mmm", "property": "magnetic ground state among collinear orders", "method": {"name": "r²SCAN", "program": "dft", "known_error": "On metals of V to Ni other than oxides and halides in our tests, it told rightly whether a magnet has a net moment or is an antiferromagnet in 82 of 96, made strong magnets' net moments 14% too large on average, and gave moments to 13 of 22 that have no magnetic order. Its competing phases and elements may have used any of our builds. Put on one zero, their energies agreed within 0.13 meV per atom in nine of ten, but about one magnetic run in fifty ended in another state."}, "notes": ["The moments are spins alone, and a site's is that within a sphere whose radius is about 0.4 of its atom's shortest bond.", "The values with spin–orbit coupling rest on a further run, with no atom moved and the spins started along c. All the others leave it out.", "Moments that are too large can reverse the polarisation's sign, as they do in iron.", "r²SCAN puts the magnetic metals Cr, Fe and Co too low in energy beside many of their compounds, so one that has been made can seem unstable, most of all where that element is among its competing phases.", "In our tests r²SCAN made most magnetic metals' net moments too large, a few by over half. A weak moment can be several times too large, and even a large one may not be real."], "caution": "Some of these results are doubtful; see the notes after them.", "values": {"magnetic_order": "ferromagnetic", "kind_of_order_is_decided_in_this_method": true, "net_moment_μB_per_formula_unit": 0.93, "magnetisation_T": 0.19, "site_moments_μB": {"Hf": -0.23, "Co": 0.82}, "spin_polarisation_at_fermi_level_percent": -71, "with_spin_orbit": {"sizes_of_spin_moments_μB": {"Hf": 0.23, "Co": 0.82}, "net_spin_moment_μB_per_formula_unit": 0.96}, "without_it_on_the_same_k_points": {"sizes_of_spin_moments_μB": {"Hf": 0.23, "Co": 0.82}, "net_spin_moment_μB_per_formula_unit": 0.93}, "list_of_orders": [{"order": "parallel spins", "energy_meV_per_magnetic_atom": 0}, {"order": "spins opposed in none of the Co–Co pairs at 2.80 Å, half at 3.60 Å and none at 3.96 Å (1.1 μB on Co)", "energy_meV_per_magnetic_atom": 10.6}, {"order": "spins opposed in none of the Co–Co pairs at 2.80 Å, all at 3.60 Å and none at 3.96 Å (1.2 μB on Co)", "energy_meV_per_magnetic_atom": 44}, {"order": "spins opposed in half of the Co–Co pairs at 2.80 Å, none at 3.60 Å and half at 3.96 Å (1.1 μB on Co)", "energy_meV_per_magnetic_atom": 47}, {"order": "spins opposed in all of the Co–Co pairs at 2.80 Å, all at 3.60 Å and none at 3.96 Å", "energy_meV_per_magnetic_atom": 108}]}, "structure": {"cell": {"a": 3.963, "c": 3.606}, "sites": [["Hf", "1a", 0, 0, 0], ["Co", "2e", 0, 0.5, 0.5], ["Au", "1c", 0.5, 0.5, 0]], "relaxed_in": "r²SCAN", "starting_structure": "a calculated one from the Alexandria database"}, "ground_state": {"method": "r²SCAN", "program": "dft", "energy_above_hull_meV_per_atom": 154}, "notes_on_the_results": {"notes": ["By their coarse meshes of k-points, the list's energies can be several meV off.", "The polarisation is averaged over about 0.1 eV, and is negative since it favours the minority spin.", "This is the lowest state found from 11 collinear starts. The list's distances and energies, per Co, are from rougher runs with fewer k-points, on the structure relaxed from parallel spins. With the two compared states relaxed and with the full k-points, the best other state lies 8.7 meV per Co higher. The best other state turns over less often than the simplest orders do, as with two layers up and two down, or unevenly, as with one spin in four. Against parallel spins, the lowest of the simplest lies at +39 meV per Co with the full k-points. The list leaves out further states, from +54 up."]}}